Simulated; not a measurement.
{"formula": "Na2O2", "space_group": "P-62m", "property": "lattice thermal conductivity", "of": {"temperature_K": 300}, "method": {"name": "the phonons' Boltzmann equation with three-phonon, four-phonon and isotope scattering, and wave-like tunnelling between branches, on forces from r²SCAN", "program": "The DFT code, phono3py 4.13 and FourPhonon 1.3, with our own scripts for the force constants", "known_error": "In our test of r²SCAN near 300 K on 44 crystals that are bonded in three dimensions, it lay typically 13% above single crystals' measured values and 50% above polycrystals', and one in ten was off by a factor of 2."}, "notes": ["The conductivity is a mean over directions, for the perfect lattice as it is at 0 K, whether or not that survives to this temperature.", "The force constants were fitted to the forces in 90 randomly displaced supercells, with Born charges found by perturbation theory with r²SCAN.", "The strongest bonds set the cubic forces' share, which says little of a loosely held atom.", "The carriers' medians are weighted by the heat that each mode carries, and that of the free path needn't be the product of the other two. These medians follow whichever modes still carry the heat, so more scattering can raise them.", "Branches are counted from the lowest at each wavevector.", "The phonons' mesh has 891 wavevectors, and a listed mode's share of the heat is that of all its equivalent wavevectors together. The modes nearest Γ also stand for the longer waves that the mesh misses, so their shares, and those of the lowest frequencies, depend on the mesh.", "Tunnelling between branches is in the conductivity, and is left out of the shares of the heat and of the medians.", "An element's sites are numbered in the order in which the structure lists them.", "Wavevectors q are in the reciprocal axes of the conventional cell.", "The remaining notes are on the crystal's structure and ground state.", "The gap in r²SCAN is typically 20 to 30% too narrow, by our tests."], "values": {"conductivity_W_per_m_K": 4.8, "conductivity_by_axis_W_per_m_K": {"a": 4.8, "b": 4.8, "c": 4.7}, "isotopically_pure_conductivity_W_per_m_K": 4.8, "conductivity_in_100_nm_grains_W_per_m_K": 3.9, "frequency_below_which_heat_is_carried_in_100_nm_grains_cm-1": {"50%": 115, "90%": 259}, "percent_of_heat_by_the_lowest_three_branches_in_100_nm_grains": 62, "lattice_thermal_diffusivity_mm2_per_s": 1.7, "isochoric_heat_capacity_MJ_per_m3_K": 2.87, "heat_carriers": {"median_free_path_nm": 10, "median_speed_km_per_s": 3.4, "median_lifetime_ps": 2.7, "percent_of_heat_capacity_that_carries_half_the_heat": 1.7}, "frequency_below_which_heat_is_carried_cm-1": {"50%": 94, "90%": 244}, "percent_of_heat_by_frequency_cm-1": {"0 to 50": 24, "50 to 100": 27, "100 to 150": 21, "150 to 200": 11, "200 to 250": 8, "250 to 300": 7, "over 300": 3}, "percent_of_heat_by_branch": {"1": 13, "2": 31, "3": 25, "4": 3, "5": 3, "6": 2, "7 to 36": 24}, "modes_that_carry_the_most_heat": [{"branch": 2, "at": "q = (1/9, 0, 1/11)", "equivalent_wavevectors": 12, "frequency_cm-1": 39, "speed_km_per_s": 3.9, "lifetime_ps": 34, "percent_of_heat": 7.4}, {"branch": 3, "at": "q = (1/9, 0, 0)", "equivalent_wavevectors": 6, "frequency_cm-1": 44, "speed_km_per_s": 6.3, "lifetime_ps": 17, "percent_of_heat": 5.3}, {"branch": 2, "at": "q = (1/9, 0, 0)", "equivalent_wavevectors": 6, "frequency_cm-1": 26, "speed_km_per_s": 3.7, "lifetime_ps": 35, "percent_of_heat": 3.9}, {"branch": 3, "at": "q = (0, 0, 1/11)", "equivalent_wavevectors": 2, "frequency_cm-1": 45, "speed_km_per_s": 6.5, "lifetime_ps": 21, "percent_of_heat": 2.6}, {"branch": 3, "at": "q = (1/9, 0, 1/11)", "equivalent_wavevectors": 12, "frequency_cm-1": 59, "speed_km_per_s": 6.0, "lifetime_ps": 4.2, "percent_of_heat": 2.1}, {"branch": 3, "at": "q = (1/9, 1/9, 0)", "equivalent_wavevectors": 6, "frequency_cm-1": 76, "speed_km_per_s": 6.2, "lifetime_ps": 6.7, "percent_of_heat": 1.6}, {"branch": 3, "at": "q = (2/9, 1/9, 1/11)", "equivalent_wavevectors": 24, "frequency_cm-1": 118, "speed_km_per_s": 5.4, "lifetime_ps": 2.4, "percent_of_heat": 1.4}, {"branch": 1, "at": "q = (1/9, 0, 1/11)", "equivalent_wavevectors": 12, "frequency_cm-1": 34, "speed_km_per_s": 3.5, "lifetime_ps": 7.5, "percent_of_heat": 1.3}], "heat_capacity_weighted_anharmonic_linewidth_percent_of_frequency": 2.9, "cubic_forces_at_classical_thermal_displacements_percent_of_harmonic": 29, "four_phonon_percent_of_heat_carrying_phonons_scattering": 14, "tunnelling_percent_of_conductivity": 12}, "structure": {"cell": {"a": 6.156, "c": 4.435}, "sites": [["Na", "3f", 0.2999, 0, 0], ["Na", "3g", 0.6343, 0, 0.5], ["O", "2e", 0, 0, 0.3289], ["O", "4h", "1/3", "2/3", 0.1732]], "relaxed_in": "r²SCAN", "starting_structure": "a measured one from the Crystallography Open Database"}, "ground_state": {"method": "r²SCAN", "program": "dft", "energy_above_hull_meV_per_atom": 0, "magnetic_order": "none"}, "notes_on_the_results": {"notes": ["The conductivity would be 18% higher without four-phonon scattering, and unchanged in the relaxation-time approximation.", "Our own correction for the longest sound waves, which phono3py's mesh samples poorly, gives 9% of the conductivity.", "The grains' walls are taken to scatter every phonon. The conductivity in grains includes 0.57 W/(m K) of tunnelling, which was calculated again with the walls' scattering added to the modes' widths.", "Tunnelling isn't calculated again for the mean values without four-phonon scattering and with one isotope of each element, but is held at 0.57 W/(m K).", "By the fitted force constants, the lowest optical mode at Γ is 163 cm⁻¹, moving the atoms mostly along c, with 100% of its kinetic energy on O (100% on O2); and the lowest mode of the waves that double the cell, at M, is 103 cm⁻¹, moving the atoms mostly along c, with 57% of its kinetic energy on Na (28% on Na1 and 28% on Na2) and 43% on O (24% on O1 and 20% on O2). A mode can be low because its atoms are heavy, so these shares needn't show which atom is held most loosely.", "A separate calculation of its harmonic spectrum, by frozen waves, found no imaginary mode at its own wavevectors."]}, "run_times": {"this_property": ["Drawing of randomly displaced supercells: 1 s on 4 vCPUs (AMD EPYC).", "r²SCAN single point, 70 runs: from 7 s (36 atoms, 6 k-points) to 22 s (48 atoms, 2×2×2 k-mesh) on 4 vCPUs (AMD EPYC), summing to 16 min.", "r²SCAN single point, 24 runs (60 atoms): from 6 s to 12 s (both of those: 2×2×2 k-mesh) on 16 vCPUs (AMD EPYC), summing to 3.3 min.", "r²SCAN DFPT permittivity and Born charges with their ground state (12 atoms, 150 k-points, further k-points of its own for the field's response): 10 s on 16 vCPUs (AMD EPYC).", "phono3py and FourPhonon, phonon Boltzmann transport with three-phonon scattering and randomly sampled four-phonon processes, after a fit of force constants to given forces (12 atoms, 891 three-phonon q-points): 4.1 min on 16 vCPUs (AMD EPYC).", "Together these used 3.1 vCPU-hours."]}}